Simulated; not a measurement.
{"formula": "C13H9FO3", "space_group": "P-1", "property": "spin–orbit splittings at the band edges", "method": {"name": "r²SCAN with spin–orbit coupling", "program": "dft", "known_error": "In our tests on 11 semiconductors with no atom heavier than tellurium, r²SCAN's split-off energies were typically 5% under the measured ones (in Carrier and Wei, arXiv:cond-mat/0403409), while its gaps are usually too narrow, and its spin splittings have had only one test against measurement (Sakano et al., arXiv:1205.3005)."}, "notes": ["The bands, and so the gap, were made self-consistent with spin–orbit coupling, with no atom moved.", "The crystal has an inversion, which with time reversal keeps every level twofold, so no band's spins are split.", "Coordinates of k are in the reciprocal axes of the conventional cell.", "The remaining notes are on the crystal's structure and ground state.", "In a crystal of molecules, the gap in r²SCAN+rVV10 was typically 35 to 45% narrower than by G₀W₀ in our tests."], "structure": {"cell": {"a": 5.707, "b": 7.746, "c": 11.906, "alpha": 91.19, "beta": 97.84, "gamma": 104.77}, "sites": [["C", "2i", 0.014, 0.3426, 0.3224], ["C", "2i", 0.0919, 0.6543, 0.2864], ["C", "2i", 0.0973, 0.3295, 0.6548], ["C", "2i", 0.1497, 0.4906, 0.2756], ["C", "2i", 0.1815, 0.6444, 0.6216], ["C", "2i", 0.2291, 0.6969, 0.0554], ["C", "2i", 0.2346, 0.4789, 0.6104], ["C", "2i", 0.2789, 0.1134, 0.9237], ["C", "2i", 0.3196, 0.8015, 0.57], ["C", "2i", 0.3474, 0.7945, 0.1557], ["C", "2i", 0.3585, 0.6912, 0.9653], ["C", "2i", 0.3979, 0.2136, 0.0219], ["C", "2i", 0.4093, 0.1095, 0.8337], ["H", "2i", 0.0612, 0.2161, 0.3169], ["H", "2i", 0.0365, 0.6284, 0.0479], ["H", "2i", 0.0889, 0.039, 0.9171], ["H", "2i", 0.1316, 0.1996, 0.6434], ["H", "2i", 0.2998, 0.4798, 0.2319], ["H", "2i", 0.2716, 0.6186, 0.8854], ["H", "2i", 0.3239, 0.0321, 0.7553], ["H", "2i", 0.3817, 0.4661, 0.5652], ["H", "2i", 0.4075, 0.1091, 0.5104], ["O", "2i", 0.2205, 0.8078, 0.2454], ["O", "2i", 0.2626, 0.9454, 0.5692], ["O", "2i", 0.4927, 0.2224, 0.4755], ["F", "2i", 0.2723, 0.2164, 0.1104]], "relaxed_in": "r²SCAN+rVV10", "starting_structure": "a measured one from the Crystallography Open Database"}, "values": {"r²SCAN_gap_without_the_coupling_eV": 3.25, "r²SCAN_gap_with_the_coupling_eV": 3.25, "valence_top_at": "zone-boundary point k = (0, 0.5, −0.5)", "conduction_bottom_at": "zone-boundary point k = (0.5, 0, −0.5)", "valence_spin_splitting_meV": 0, "valence_spin_splitting_coefficient_α_eV_Å": 0, "conduction_spin_splitting_meV": 0, "conduction_spin_splitting_coefficient_α_eV_Å": 0}, "ground_state": {"method": "r²SCAN+rVV10", "program": "dft", "energy_above_hull_meV_per_atom": 236, "magnetic_order": "none"}, "notes_on_the_results": {"notes": ["Without the coupling, neither edge is a threefold level that lies clear of the other bands, so no split-off energy is given."]}, "run_times": {"this_property": ["r²SCAN single point, 2 runs (52 atoms): 6 s (24 k-points) and 22 s (100 k-points) on 16 vCPUs (AMD EPYC).", "r²SCAN single point with band energies, 3 runs (52 atoms, 24 k-points): from 9 s (bands at 15 k-points) to 18 s (bands at 114 k-points) on 16 vCPUs (AMD EPYC), summing to 41 s.", "r²SCAN+SOC single point with band energies (52 atoms, 24 k-points, with a search for the band edges over many further k-points): 17 s on 16 vCPUs (AMD EPYC).", "Together these used 23 vCPU-minutes."]}}